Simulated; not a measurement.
{"formula": "K2YbMgAs2", "space_group": "P-4m2", "property": "electric field gradients and quadrupole couplings", "method": {"name": "r²SCAN+rVV10", "program": "dft", "known_error": "In our tests on 74 crystals, 83 quadrupole couplings of various elements lay typically 10% from the measured ones, and within 25% four times in five, though small ones can be far off."}, "notes": ["The gradients are for atoms at rest. Vzz is the tensor's principal value of largest size. A coupling is the size of eQVzz/h, for the isotope's tabulated quadrupole moment Q (Stone, IAEA, INDC(NDS)-0833, 2021).", "Spin–orbit coupling is left out, which can move the gradients at and beside Yb. In our tests it moved some heavy elements' by next to nothing, and Bi's in Bi₂Se₃ by over half.", "The remaining notes are on the crystal's structure and ground state.", "r²SCAN binds trivalent Yb too weakly, by about 0.6 eV for each Yb atom beyond its usual error, and divalent YbCl₂ by 0.4, in our tests against measurement.", "r²SCAN puts ytterbium's filled 4f states too high, so the real gap may be much wider than r²SCAN's.", "The ground state's two gaps alone don't show whether spin–orbit coupling has inverted the bands.", "With spin–orbit coupling a gap in r²SCAN+rVV10 is usually too narrow, unless the bands are inverted, so it needn't be nearer the real one than the gap without."], "values": {"sites": {"K": {"Vzz_1e21_V_per_m2": 0.42, "asymmetry": 0.33, "isotope": "39K", "quadrupole_coupling_size_MHz": 0.614, "highest_NQR_line_MHz": 0.313}, "Yb": {"Vzz_1e21_V_per_m2": null}, "Mg": {"Vzz_1e21_V_per_m2": 0.97, "asymmetry": 0.0, "isotope": "25Mg", "quadrupole_coupling_size_MHz": 4.69, "highest_NQR_line_MHz": 1.41}, "As": {"Vzz_1e21_V_per_m2": -11.7, "asymmetry": 0.66, "Vzz_axis": "at right angles to c", "isotope": "75As", "quadrupole_coupling_size_MHz": 87.9, "highest_NQR_line_MHz": 47.0}}}, "structure": {"cell": {"a": 4.742, "c": 7.752}, "sites": [["K", "2g", 0, 0.5, 0.3666], ["Yb", "1a", 0, 0, 0], ["Mg", "1b", 0.5, 0.5, 0], ["As", "2g", 0, 0.5, 0.8044]], "relaxed_in": "r²SCAN+rVV10", "starting_structure": "a calculated one from the Open Quantum Materials Database"}, "ground_state": {"method": "r²SCAN+rVV10", "program": "dft", "energy_above_hull_meV_per_atom": 16, "magnetic_order": "none"}, "notes_on_the_results": {"notes": ["In 10²¹ V/m², Vzz comes out as +6.17 (asymmetry 0.00) at Yb. That isn't given as a value, since the f shell may be partly filled, and this calculation can't be relied on for which of its orbitals are filled.", "By Löwdin's projections, As's p orbital along the axis of Vzz holds 1.54 electrons, and the two across it 1.46 each on average. These counts move charge from anions to cations, so they compare only between sites with like neighbours, and to about 0.03 electron. In our tests an imbalance of under 0.2 electron followed the gradient poorly."]}, "run_times": {"this_property": ["r²SCAN+rVV10 single point with electric field gradients (6 atoms, 216 k-points): 33 s on 4 vCPUs (Intel Xeon).", "r²SCAN+rVV10 single point (6 atoms, 216 k-points): 35 s on 4 vCPUs (Intel Xeon).", "Together these used 4.5 vCPU-minutes."]}}